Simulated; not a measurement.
{"formula": "Zr4Mn4Si7", "space_group": "I4/mmm", "property": "Bader charges", "method": {"name": "r²SCAN, with Bader's analysis of the density", "program": "our DFT code", "known_error": "In our tests on over 100 crystals, our DFT code's and VASP's mean charges of an element differed by 0.01 e in the median, and by about 0.3 e at most, in perchlorates, where our DFT code's match a calculation with all the electrons."}, "notes": ["Sites are numbered by element in the order of the structure's list, and are given only where an element's atoms differ by 0.05 e or more.", "A Bader charge is not an oxidation state: in a salt it's usually smaller, and in an alloy it also counts how the atoms share the space.", "Our own script averages the atoms' charges, and gives any maximum of the density on a bond between two like atoms of a non-metal or metalloid to those atoms.", "Electrons between the atoms, as in an electride, count as an atom's unless the density has a maximum there.", "The remaining notes are on the crystal's structure and ground state.", "r²SCAN can give a metal moments that are too large, or that the real one lacks, and can choose the wrong order."], "structure": {"cell": {"a": 13.18, "c": 5.115}, "sites": [["Zr", "8h", 0.362, 0.362, 0], ["Zr", "8i", 0.1965, 0, 0], ["Mn", "16k", 0.148, 0.648, 0.25], ["Si", "4e", 0, 0, 0.2488], ["Si", "8h", 0.2091, 0.2091, 0], ["Si", "8i", 0.4085, 0, 0], ["Si", "8j", 0.2035, 0.5, 0]], "relaxed_in": "r²SCAN", "starting_structure": "a calculated one from the Materials Cloud three-dimensional crystals database, as copied in the data set Massive Atomic Diversity"}, "values": {"mean_charges_e": {"Zr": 1.43, "Mn": 0.04, "Si": -0.84}, "charges_of_unlike_sites_e": {"Si1": -1.47, "Si2": -1.1, "Si3": -0.25, "Si4": -0.85}, "mean_basin_volumes_Å3": {"Zr": 14.1, "Mn": 11.6, "Si": 17.0}}, "ground_state": {"method": "r²SCAN", "program": "our DFT code", "energy_above_hull_meV_per_atom": 5, "magnetic_order": "antiferromagnetic"}, "run_times": {"this_property": ["Our DFT code, r²SCAN single point with Bader charges (60 atoms, 108 k-points, spin-polarised): 1.8 min on 16 vCPUs (AMD EPYC)."]}}